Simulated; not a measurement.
{"formula": "Ba3LaMn2O8", "space_group": "Amm2", "property": "relaxed structure and formation energy", "method": {"name": "r²SCAN+U (U = 1.7 eV on Mn)", "program": "dft", "known_error": "On oxides and halides with a U in our tests, it missed measured formation enthalpies by 0.03 eV per atom and volumes by 1% on average. Its competing phases and elements may have used any of our builds. Put on one zero, their energies agreed within 0.13 meV per atom in nine of ten, but about one magnetic run in fifty ended in another state."}, "notes": ["A learned potential took the relaxation's first steps, and DFT finished it. No distortion of lower symmetry was looked for, except any that an order of spins or orbitals brings, so the crystal may be unstable against one.", "The hull is built from a list of measured and predicted phases of these elements, in the same method. Most of those were relaxed by a learned potential and then loosely by DFT, which in a few left the potential's cell as it was.", "The energies of the metals with a U, and of O₂, F₂ and Cl₂, each have a shift that is fitted to measured formation enthalpies.", "The states at the Fermi level are averaged over about 0.1 eV.", "A label such as Ba1 counts that element's sites, in the structure's order.", "The formation energy is relative to bcc Ba, double hcp La, Mn's fitted energy and O₂'s fitted energy.", "Our list of phases has no other structure of this formula, so none was compared.", "r²SCAN+U can choose the wrong magnetic order, or give one to a crystal that really has none."], "caution": "Some of these results are doubtful; see the notes after them.", "structure": {"cell": {"a": 5.634, "b": 5.63, "c": 12.852}, "sites": [["Ba", "2a", 0, 0, 0], ["Ba", "2a", 0, 0, 0.2885], ["Ba", "2b", 0.5, 0, 0.4944], ["La", "2b", 0.5, 0, 0.7741], ["Mn", "2a", 0, 0, 0.6428], ["Mn", "2b", 0.5, 0, 0.1412], ["O", "2a", 0, 0, 0.4948], ["O", "2a", 0, 0, 0.7952], ["O", "2b", 0.5, 0, 0.2911], ["O", "2b", 0.5, 0, 0.9764], ["O", "8f", 0.2593, 0.2431, 0.6474]], "relaxed_in": "r²SCAN+U (U = 1.7 eV on Mn)", "before_relaxation": {"source": "a guess, made by putting other elements into another crystal's structure, and relaxing or resizing it with learned potentials", "space_group": "Amm2", "cell": {"a": 5.618, "b": 5.609, "c": 12.798}, "sites": [["Ba", "2a", 0, 0, 0], ["Ba", "2a", 0, 0, 0.2884], ["Ba", "2b", 0.5, 0, 0.4947], ["La", "2b", 0.5, 0, 0.7748], ["Mn", "2a", 0, 0, 0.6427], ["Mn", "2b", 0.5, 0, 0.141], ["O", "2a", 0, 0, 0.495], ["O", "2a", 0, 0, 0.7953], ["O", "2b", 0.5, 0, 0.2912], ["O", "2b", 0.5, 0, 0.9769], ["O", "8f", 0.2587, 0.2436, 0.6473]]}}, "values": {"formation_energy_eV_per_atom": -2.828, "energy_above_hull_meV_per_atom": 9, "band_gap_eV": 0.0, "states_at_fermi_level_per_eV_per_atom": 0.04, "unenhanced_sommerfeld_coefficient_mJ_per_K2_per_mol_of_atoms": 0.1, "density_g_per_cm3": 6.43, "volume_Å3_per_atom": 14.56, "magnetic_order": "ferromagnetic", "kind_of_order_is_decided_in_this_method": false, "net_moment_μB_per_formula_unit": 7.0, "dimensions_of_bonding": 3, "is_polar": true, "nearest_neighbours_Å": {"Mn–O": 1.9, "La–O": 2.52, "Ba–O": 2.61}, "neighbours": {"Ba1 and Ba3": "9 O at 2.61 to 2.83 Å", "Ba2": "9 O (1 at 2.65, 4 at 2.74 and 4 at 2.82 Å)", "La": "9 O at 2.52 to 2.83 Å", "Mn1 and Mn2": "6 O at 1.90 to 2.12 Å [MnO₆ octahedron, angles 86 to 94°]", "O1": "1 Mn at 1.90 Å and 5 Ba (1 at 2.65 and 4 at 2.82 Å)", "O2 and O3": "1 Mn at 1.93 to 1.96 Å, 3 Ba at 2.61 to 2.82 Å and 2 La at 2.82 to 2.83 Å", "O4": "1 Mn at 2.12 Å, 1 La at 2.60 Å and 4 Ba (2 at 2.82 and 2 at 2.83 Å)", "O5": "2 Mn at 1.98 and 2.00 Å (175° apart), 1 La at 2.52 Å and 3 Ba (1 at 2.74, 1 at 2.75 and 1 at 2.80 Å)"}, "shortest_distances_of_other_pairs_Å": {"La–Mn": 3.28, "Ba–Mn": 3.35, "Ba–La": 3.59, "Ba–Ba": 3.71, "Mn–Mn": 3.98}, "lowest_mixture_of_other_formulas": [{"formula": "Ba4Mn2O7", "space_group": "Cmce", "share_of_atoms": 0.348, "formation_energy_eV_per_atom": -2.684, "structure_is_by_analogy": true}, {"formula": "Ba4Mn3O10", "space_group": "Cmce", "share_of_atoms": 0.304, "formation_energy_eV_per_atom": -2.608, "structure_is_from": "the Materials Project"}, {"formula": "Ba2LaMn2O7", "space_group": "I4/mmm", "share_of_atoms": 0.214, "formation_energy_eV_per_atom": -2.826, "structure_is_from": "the Materials Project"}, {"formula": "La2O3", "space_group": "P-3m1", "share_of_atoms": 0.134, "formation_energy_eV_per_atom": -3.771, "structure_is_from": "the Materials Project"}], "energy_above_that_mixture_meV_per_atom": 9}, "notes_on_the_results": {"notes": ["Through its 9 O, Ba1 shares faces with 5 Ba and 4 Mn, edges with 2 Ba and 2 La, and corners with 4 Ba, 4 La and 1 Mn. Through its 9 O, Ba2 shares faces with 1 Ba, 4 La and 4 Mn, edges with 4 Ba, and corners with 8 Ba and 1 Mn. Through its 9 O, Ba3 shares faces with 4 Ba, 1 La and 4 Mn, edges with 2 Ba and 2 La, and corners with 8 Ba and 1 Mn. Through its 9 O, La shares faces with 5 Ba and 4 Mn, edges with 4 Ba, and corners with 4 Ba, 4 La and 1 Mn. Through its 6 O, Mn1 shares faces with 6 Ba and 2 La, and corners with 2 Ba and 4 Mn (Mn–O–Mn 175°). Through its 6 O, Mn2 shares faces with 6 Ba and 2 La, and corners with 1 Ba, 1 La and 4 Mn (Mn–O–Mn 175°).", "The relaxed crystal is itself among the listed phases, one built by analogy with a form of Sr₃LaMn₂O₈.", "The magnetic order is undecided, since the lowest states are too close to rank with confidence.", "Occupations of the d shells' natural orbitals, out of 1 for each spin, with U = 1.7 eV on Mn: Mn1, majority 1.00, 0.99 × 2, 0.75, 0.54 and minority 0.27, 0.20, 0.11 × 2, 0.09; Mn2, majority 1.00 × 2, 0.99, 0.73, 0.58 and minority 0.25, 0.21, 0.10 × 2, 0.09.", "The electrons with a U may settle in several states, and this is the lowest that a search found in this cell.", "The crystal comes out as a metal with its U, which suits insulators: a U favours moments, and an order of charges or orbitals that would open a gap can be missed."]}, "run_times": {"relaxation_and_ground_state": ["The learned potential PET-OMat, first guess at the structure, which DFT may not use (14 atoms): 8 s on 4 vCPUs (Intel Xeon).", "r²SCAN+U single point, 6 runs (14 atoms, 48 k-points, spin-polarised): 28 to 45 s each on 4 vCPUs (AMD EPYC), summing to 3.7 min.", "r²SCAN+U search for the lowest filling of the orbitals, 2 runs (14 atoms, 3×3×3 k-mesh, spin-polarised, light settings): 19 to 50 s each on 4 vCPUs (AMD EPYC).", "r²SCAN+U relaxation, 3 runs (spin-polarised): from 36 s (14 atoms, 200 k-points, 7 steps) to 90 s (28 atoms, 48 k-points, 11 steps) on 16 vCPUs (AMD EPYC), summing to 3.2 min.", "r²SCAN+U single point, 6 runs (14 atoms, spin-polarised, light settings): from 16 s (36 k-points) to 39 s (144 k-points) on 4 vCPUs (AMD EPYC), summing to 2.8 min.", "r²SCAN+U single point, 14 runs (spin-polarised): from 12 s (28 atoms, 48 k-points, light settings) to 88 s (56 atoms, 64 k-points, light settings) on 16 vCPUs (AMD EPYC), summing to 7.8 min.", "r²SCAN+U single point with band energies, 2 runs (14 atoms, 480 k-points, spin-polarised): 29 s (bands at 34 k-points) and 42 s (bands at 214 k-points) on 16 vCPUs (AMD EPYC).", "Together these used 3.8 vCPU-hours."]}}